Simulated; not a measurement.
{"formula": "CuO", "space_group": "P4_2/mmc", "property": "relaxed structure and ground state", "method": {"name": "r²SCAN", "program": "dft", "in_general": "The crystal is relaxed with density functional theory in a plane-wave PAW code, using r²SCAN, a meta-GGA functional, with spin. DFT starts from a learned potential's guess (PET-MAD or PET-OMat) where that lies near the starting structure, and from the starting structure too where the guess goes far. A few collinear magnetic orders are tried wherever a moment survives, and the relaxation keeps the starting symmetry unless such an order lowers it. All this is at 0 K, for perfectly ordered crystals, without zero-point energy, spin–orbit coupling, a Hubbard U or long-range dispersion forces."}, "values": {"volume_Å3_per_atom": 10.76, "density_g_per_cm3": 6.14, "formation_energy_eV_per_atom": -0.761, "cohesive_energy_eV_per_atom": 4.13, "band_gap_eV": 0.4, "least_direct_gap_eV": 0.82, "magnetic_order": "antiferromagnetic", "net_spin_moment_μB_per_formula_unit": 0.0, "largest_atomic_spin_moment_μB": 0.58}, "structure": {"cell": {"a": 2.894, "c": 5.141}, "sites": [["Cu", "2c", 0, 0.5, 0], ["O", "2e", 0, 0, 0.25]], "relaxed_in": "r²SCAN", "starting_structure": "a measured one from the Crystallography Open Database", "before_relaxation": {"space_group": "C2/c", "cell": {"a": 4.684, "b": 3.423, "c": 5.129, "beta": 99.54}, "sites": [["Cu", "4c", 0.25, 0.25, 0], ["O", "4e", 0, 0.0816, 0.25]]}}, "measured": ["The calculation began from the structure of COD 7212242 (Volanti et al., CrystEngComm, 2010, doi:10.1039/b922978g)."], "notes_on_the_results": {"notes": ["Relaxed CuO: space group P4_2/mmc, 4 atoms in the primitive cell, 10.76 Å³ per atom, 6.14 g/cm³", "The crystal began in space group C2/c with 4 atoms in the primitive cell, and ended within 0.03 Å of this higher symmetry.", "Neighbours: Cu has 4 O at 1.94 Å and 4 Cu at 2.89 Å [CuO₄ square, angles 83 to 97°]. O has 4 Cu at 1.94 Å.", "DFT ends in this structure both from the starting structure and from a learned potential's guess.", "Formation energy: −0.761 eV per atom, from fcc Cu (space group Fm-3m) and O₂ molecules.", "Magnetism: antiferromagnetic, with no net moment. Spins are opposed in all of the Cu–Cu pairs at 2.89 Å and in half at 3.29 Å. The spins form (111) layers 1.0 Å apart, two up and two down. The moments within atomic spheres, whose radii are about 0.4 of each atom's shortest bond and so grow with it, are Cu ±0.58 μB.", "This is the lowest state found from 15 collinear starts. On the structure relaxed from parallel spins, rougher runs with fewer k-points give the states these energies in meV per Cu, by the share of pairs that are opposed: this order (all of other Cu–Cu at 2.89 Å, all of bridged Cu–Cu at 2.89 Å, half of Cu–Cu at 3.29 Å and all at 5.16 Å), −39; none of other Cu–Cu at 2.89 Å, all of bridged Cu–Cu at 2.89 Å, half of Cu–Cu at 3.29 Å and all at 5.16 Å, −37; none of other Cu–Cu at 2.89 Å, none of bridged Cu–Cu at 2.89 Å, half of Cu–Cu at 3.29 Å and all at 5.16 Å, −31; parallel, 0. With each relaxed and with the full k-points, this state lies 39 meV per Cu below parallel spins. The list leaves out further states, from −28 up. In the list, the state at 0 is a metal.", "Band gap (r²SCAN): 0.40 eV, indirect. The least direct gap is 0.82 eV. That is in the zone of the magnetic cell, which is twice as large as the crystal's primitive cell and folds its bands."]}, "run_times": {"this_calculation": ["r²SCAN single point, 17 runs: from 4 s (4 atoms, 392 k-points, light settings) to 25 s (8 atoms, 512 k-points, spin-polarised) on 4 vCPUs, summing to 2.4 min.", "r²SCAN single point, 4 runs (16 atoms, spin-polarised, light settings): from 4 s to 15 s (both of those: 5×5×5 k-mesh) on 16 vCPUs, summing to 28 s.", "r²SCAN relaxation, 6 runs (spin-polarised): from 4 s (8 atoms, 200 k-points, 2 steps) to 18 s (4 atoms, 4,608 k-points, 4 steps) on 16 vCPUs (AMD EPYC), summing to 60 s.", "r²SCAN relaxation, 3 runs (4 atoms): from 14 s (384 k-points, spin-polarised, 2 steps) to 41 s (864 k-points, 8 steps) on 4 vCPUs (Intel Xeon), summing to 80 s.", "r²SCAN single point with band energies, 2 runs (8 atoms, 512 k-points, spin-polarised): 8 s (bands at 38 k-points) and 16 s (bands at 349 k-points) on 16 vCPUs (AMD EPYC).", "Together these used 45 vCPU-minutes."]}}